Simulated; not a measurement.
{"formula": "Li2GeO3", "space_group": "Cmc2_1", "property": "the elastic constants, and the bulk, shear and Young's moduli, in a hybrid", "method": {"name": "small strains in a hybrid, starting from the crystal as relaxed in r²SCAN0", "program": "dft", "run_in": "r²SCAN0", "as_run": ["The DFT code strained the relaxed crystal in r²SCAN0. Its stresses are corrected for a coarse k-mesh by runs of r²SCAN."], "in_general": "The crystal is strained slightly along each independent direction, in the hybrid that relaxed it and its own magnetic order. Each cell's atoms are relaxed on a coarse k-mesh, and r²SCAN's change of stress on a fine one corrects for that, except in a magnetic or correlated insulator, or where a strain nearly closes r²SCAN's gap. The moduli are Hill's means at 0 K. The DFT code relaxes the crystal and each strained cell's atoms, and gives the stresses. Our own scripts combine them and fit the constants."}, "notes": ["The DFT code strained the relaxed crystal in r²SCAN0. Its stresses are corrected for a coarse k-mesh by runs of r²SCAN."], "values": {"bulk_modulus_in_GPa": 79, "shear_modulus_in_GPa": 48, "Young's_modulus_in_GPa": 119}, "structure": {"cell": {"a": 9.534, "b": 5.414, "c": 4.813}, "sites": [["Li", "8b", 0.1761, 0.1578, 0], ["Ge", "4a", 0, 0.3209, 0.4917], ["O", "4a", 0, 0.3673, 0.8613], ["O", "8b", 0.1527, 0.1815, 0.3979]], "relaxed_in": "r²SCAN0", "starting_structure": "a measured one from the Crystallography Open Database"}, "notes_on_the_results": {"notes": ["Elastic constants in GPa (atoms relaxed under strains of about 1%, x along a and y in the plane of a and b): C₁₁ = 142, C₁₂ = 48.1, C₁₃ = 50.8, C₂₂ = 130, C₂₃ = 47.5, C₃₃ = 147, C₄₄ = 60.5, C₅₅ = 49.5, C₆₆ = 39.8.", "A polycrystal, by Hill's mean: bulk modulus 78.9 GPa, shear modulus 47.6 GPa, Young's modulus 119 GPa, Poisson's ratio 0.25.", "Held at the hybrid's lattice and not its own, and with its atoms relaxed, r²SCAN gives a bulk modulus of 82.9 GPa and a shear modulus of 45.1 GPa."]}, "run_times": {"this_calculation": ["r²SCAN relaxation in a fixed cell for the elastic constants (12 atoms, 144 k-points, 6 steps): 74 s on 4 vCPUs (Intel Xeon).", "r²SCAN relaxation in a fixed cell for the elastic constants, 6 runs (12 atoms, 144 k-points): from 14 s (5 steps) to 53 s (6 steps) on 16 vCPUs (AMD EPYC), summing to 2.6 min.", "r²SCAN0 relaxation in a fixed cell for the elastic constants, 6 runs (12 atoms, 36 k-points): from 50 s to 99 s (both of those: 4 steps) on 16 vCPUs, summing to 7.1 min.", "r²SCAN single point for the elastic constants, 12 runs (12 atoms): from 3 s (36 k-points) to 12 s (144 k-points) on 4 vCPUs, summing to 77 s.", "Together these used 2.8 vCPU-hours."]}}